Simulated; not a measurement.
{"step": "AlH(Me-amd)* → Al(Me-amd)* + H*", "abbreviations": {"Me-amd": "N,N'-dimethylacetamidinate, C4H9N2"}, "face": "RhAl(110)", "about": "Part of a network of reactions for the thermal atomic layer deposition of RhAl on itself. The slab was cut from the crystal at rev-vdW-DF2's lattice (a = 2.990 Å), and is 6.4 Å thick, with its lowest 50% of atoms held and Al and Rh outermost. In rev-vdW-DF2 it had the lowest surface energy of 8 endings of 5 low-index faces that aren't polar, each in its smallest cell, at chemical potentials midway between those of the film's equilibria with its two neighbouring solids. In rev-vdW-DF2's tests of this slab with Cl, CO and an adatom, a finer k-mesh than the energies' moved an energy of adsorption by up to 0.04 eV (2.3%), a wider cell (where the site was the same) by 0.009 eV (0.5%), and more held layers by 0.06 eV (3.7%), where the percentages are of those energies' mean size.", "method": "Plane-wave PAW DFT in our DFT code. rev-vdW-DF2 made the structures and vibrations, from starts that learned potentials proposed, and r²SCAN+rVV10, optB88-vdW and RPBE are single points on those structures. optB88-vdW is close kin to rev-vdW-DF2, so their agreement shows little, and RPBE has no dispersion, so it binds large fragments too weakly. A star marks what is adsorbed. Each fragment is alone in its cell on a clean face, where a film that grows is crowded and rough. Energies are electronic, with no zero-point energy unless they say so. The slab is Al32Rh32, with its lowest 32 atoms held, in a cell of 1.01 nm² by 25 Å, with a dipole correction. Its k-mesh is 2×2 shifted for structures and 3×3 for energies, which are extrapolated from a Gaussian smearing of 0.2 eV. Each energy had a search for lower electronic states. rev-vdW-DF2's also tested for a magnet, and the other methods have spin only where it found one. Wavenumbers are with the slab held still, so by the reduced mass the stretch of a bond to one of its atoms is too low, by up to about half where that atom is much the lighter. Reactants and products are each at their lowest found, and apart, from runs that aren't among those timed here. Atoms count as bonded within 1.22 times the sum of their covalent radii plus 0.1 Å, and hollows of different stacking aren't told apart.", "search": "The learned potential PET-MAD began 18 scans and 40 guesses with the bonds half made, and refined the lowest, which it also tried at 24 other places. Another learned potential climbed from 32 copies of the lowest tops. DFT tried 2 of the lowest paths, and a lower one may exist. Moves between sites and conformers are taken to be faster than the step. One calculator jumped between all these structures, which is the likely cause of any warning on its trajectory's energy.", "known_errors": ["Against 15 barriers of small molecules on Ru, Rh, Ir and NiAl, derived from measurements (three are those of functionals that match molecular beams, one of them RPBE), the mean absolute error was 0.41 eV (46% of the mean size) in rev-vdW-DF2, 0.50 (55%) in r²SCAN+rVV10, 0.35 (39%) in optB88-vdW and 0.16 (18%) in RPBE. On average rev-vdW-DF2 put the 7 from the gas 0.56 eV (77%) too low, the 5 splittings on the surface 0.29 eV (31%) too low and the 3 recombinations 0.28 eV (22%) too high. In rev-vdW-DF2, 29 differences between them of over 0.2 eV (0.87 on average) were 58% off, and 86% had the right sign. So rev-vdW-DF2 missed our pass mark (0.2 eV and 25%, with differences under 50% off and 85% right in sign). RPBE met it. Trends between faces are barely tested. No measured case had a halogen, a precursor or a large ligand, or was on Mo or a silicide.", "In all 26 whole reactions that were checked against tabulated enthalpies (of metal halides, carbonyls and RuO₄), all four methods put the way from the gaseous precursor to the film too far uphill, by a mean 1.6 to 1.9 eV a molecule (47% to 57% of the mean size). Their spread doesn't show this error, and how it's shared among the steps is unknown.", "A random 162 steps were searched again on PET-MAD alone, about three times as hard and from another seed. In rev-vdW-DF2 its top was over 0.1 eV lower (about 14% of a typical barrier) in 24, and that much higher in 11. Only 10 of the lower ones were converged saddles that lead to the products, and those were at most 0.5 eV lower.", "As a test of the program alone, VASP made r²SCAN+rVV10 single points on the same structures for 1099 steps of smaller fragments without spin. Its barriers differed from our DFT code's by a mean 0.004 eV (0.6% of their mean size), and by at most 0.03."], "outcome": "The top is a saddle that was converged on DFT's forces, with a negative curvature along its mode. DFT relaxations from its two sides gave the structures before and after it. Those could stop at 0.05 eV/Å, so either may be a shelf and no true minimum.", "top_above_the_reactants_eV": {"rev-vdW-DF2": 0.05, "r²SCAN+rVV10": 0.06, "optB88-vdW": 0.07, "RPBE": 0.06, "range": "0.02 eV, of values near zero (0.02 eV without RPBE)"}, "reaction_energy_eV": {"rev-vdW-DF2": -0.03, "r²SCAN+rVV10": 0.0, "optB88-vdW": -0.01, "RPBE": -0.02, "range": "0.03 eV, of values near zero (0.03 eV without RPBE)", "signs": "too near zero to tell"}, "rates": {"about": "By transition-state theory, at kT/h over the highest in free energy of the top and the two sides, with no tunnelling, diffusion or count of equivalent paths. Where two fragments meet, a constant is per site, and is to be multiplied by both coverages. The adsorbate's atoms vibrate harmonically on a rigid slab, with imaginary modes and those under 50 cm⁻¹ raised to that, which understates the entropy of what is loosely bound.", "°C": [200, 300, 400], "forward": {"rev-vdW-DF2_zero_point_change_to_the_top_eV": -0.04, "rev-vdW-DF2_prefactor_over_the_top_at_300_°C_per_s": "1.2e+13", "log10_rate_constant_per_s": {"rev-vdW-DF2": [12.9, 13.0, 13.0], "r²SCAN+rVV10": [12.8, 12.9, 13.0], "optB88-vdW": [12.8, 12.9, 12.9], "RPBE": [12.9, 12.9, 13.0], "range": [0.1, 0.1, 0.1], "range_without_RPBE": [0.1, 0.1, 0.1]}}, "backward": {"rev-vdW-DF2_zero_point_change_to_the_top_eV": -0.02, "rev-vdW-DF2_prefactor_over_the_top_at_300_°C_per_s": "1.2e+13", "log10_rate_constant_per_s": {"rev-vdW-DF2": [12.4, 12.6, 12.7], "r²SCAN+rVV10": [12.6, 12.7, 12.8], "optB88-vdW": [12.5, 12.6, 12.7], "RPBE": [12.4, 12.6, 12.7], "range": [0.2, 0.1, 0.1], "range_without_RPBE": [0.2, 0.1, 0.1]}}}, "in_rev-vdW-DF2": {"apart": {"AlH(Me-amd)*": "Al to 2 Al and 2 Rh; H to 1 Rh", "Al(Me-amd)*": "Al to 2 Al and 2 Rh", "H*": "H to 1 Al and 2 Rh"}, "along_the_path": {"before": {"eV_against_the_top_on_the_structures_mesh": -0.06, "parting_Al1–H17_Å": 2.01, "bonded": "Al to 2 Al and 2 Rh; H to 1 Rh"}, "top": {"eV_against_the_top_on_the_structures_mesh": 0.0, "parting_Al1–H17_Å": 2.61, "bonded": "Al to 2 Al and 2 Rh; H to 1 Rh"}, "after": {"eV_against_the_top_on_the_structures_mesh": -0.08, "parting_Al1–H17_Å": 3.21, "bonded": "Al to 2 Al and 2 Rh; H to 2 Rh"}}, "at_the_top": {"bonds_to_the_slab_Å": {"Al1–Rh(s)": [2.44, 2.5], "Al1–Al(s)": [2.93, 2.95], "H17–Rh(s)": [1.66]}, "own_bonds_Å": {"Al1–N6": 1.93, "C2–N6": 1.45, "Al1–C7": 2.35, "N6–C7": 1.34, "C7–C8": 1.5, "Al1–N12": 1.93, "C7–N12": 1.34, "N12–C13": 1.45}, "bader_charge_e": 0.94, "bader_charges_e": {"Al1": 2.03, "C2": 0.37, "N6": -1.37, "C7": 0.98, "C8": 0.01, "N12": -1.37, "C13": 0.37}, "work_function_eV": {"clean": 5.05, "with_it": 3.44}, "d_band_centre_of_the_bonded_atoms_when_clean_eV": -1.61, "largest_move_of_a_slab_atom_Å": 0.17, "wavenumbers_cm-1": "320i 29i 35 40 45 74 89 104 113 132 149 192 218 259 279 297 329 508 554 581 587 798 934 1009 1064 1086 1105 1127 1140 1255 1346 1385 1405 1417 1428 1442 1443 1444 1448 1498 1513 1664 2894 2898 2942 2943 2950 2998 3001 3018 3050", "structure_Å": "Al1 0.00 0.00 1.90; C2 -1.75 1.80 3.92; H3 -2.32 2.17 3.05; H4 -1.26 2.67 4.39; H5 -2.47 1.37 4.64; N6 -0.79 0.82 3.46; C7 0.09 0.18 4.24; C8 0.18 0.33 5.73; H9 -0.79 0.59 6.16; H10 0.88 1.15 5.97; H11 0.56 -0.59 6.19; N12 0.89 -0.60 3.50; C13 1.94 -1.44 4.02; H14 2.45 -1.93 3.17; H15 1.56 -2.23 4.68; H16 2.70 -0.86 4.57; H17 1.06 2.30 1.28; Al(s) 1.81 -1.22 -0.07; Al(s) -1.75 1.30 -0.09; Rh(s) 0.94 1.29 -0.03; Rh(s) -0.81 -1.13 -0.11"}}, "run_times": ["a search for a fragment's poses with the learned potential PET-MAD (81 atoms): 519 s on 16 vCPUs (Intel Xeon).", "a search for a step's saddles with the learned potential PET-MAD (81 atoms): 379 s on 16 vCPUs (AMD EPYC).", "rev-vdW-DF2 search for a saddle and its ends in our DFT code, with the learned potential PET-MAD choosing the steps, 2 runs (81 atoms): 220 to 652 s each on 16 vCPUs (AMD EPYC, Intel Xeon).", "rev-vdW-DF2 relaxation of a slab in our DFT code (64 atoms): 21 s on 16 vCPUs (AMD EPYC).", "rev-vdW-DF2 single point on a slab in our DFT code, with a search for lower electronic states, 3 runs (64 to 81 atoms): 12 to 197 s each on 16 vCPUs (AMD EPYC).", "r²SCAN+rVV10 single point on a slab in our DFT code, with a search for lower electronic states, 2 runs (64 to 81 atoms): 72 to 107 s each on 16 vCPUs (AMD EPYC).", "optB88-vdW single point on a slab in our DFT code, with a search for lower electronic states, 2 runs (64 to 81 atoms): 21 to 169 s each on 16 vCPUs (AMD EPYC, Intel Xeon).", "RPBE single point on a slab in our DFT code, with a search for lower electronic states, 2 runs (64 to 81 atoms): 18 to 28 s each on 16 vCPUs (AMD EPYC).", "searches for saddles and their ends with a learned potential, and not DFT (81 atoms): 7 s on one shared H100.", "rev-vdW-DF2 force constants of an adsorbate by finite differences in our DFT code, 3 runs (81 atoms): 367 to 1,045 s each on 16 vCPUs (AMD EPYC, Intel Xeon)."]}